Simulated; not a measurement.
{"formula": "Mg4Ag5", "space_group": "Immm", "property": "plasma frequency and Fermi velocity", "method": {"name": "r²SCAN", "program": "The DFT code and BoltzTraP2 26.3.1", "known_error": "In our tests on 28 metals, its plasma frequencies missed the measured ones by 13% in the median and were mostly too high, most of all in the magnets Fe and FeSn, at 1.7 and 2.6 times the measured."}, "notes": ["BoltzTraP2 interpolated the bands from 1472 irreducible k-points. The sums over the Fermi surface are at 300 K, without spin–orbit coupling. The plasma frequency is Drude's, unscreened. All electrons are taken to have one mean free path λ, which isn't calculated. Correlations that make electrons heavier are left out."], "values": {"plasma_frequency_eV": 7.28, "rms_fermi_velocity_1e5_m_per_s": 11.4, "resistivity_times_mean_free_path_1e-16_ohm_m2": 11.0, "lowest_plasma_frequency_eV": 7.04, "highest_plasma_frequency_eV": 7.54, "resistivity_times_mean_free_path_along_best_axis_1e-16_ohm_m2": 10.4, "resistivity_times_mean_free_path_along_worst_axis_1e-16_ohm_m2": 11.7}, "structure": {"cell": {"a": 3.401, "b": 9.604, "c": 9.991}, "sites": [["Mg", "8l", 0, 0.3351, 0.3418], ["Ag", "2a", 0, 0, 0], ["Ag", "4g", 0, 0.3392, 0], ["Ag", "4i", 0, 0, 0.3258]], "relaxed_in": "r²SCAN", "starting_structure": "a calculated one from the Alexandria database"}, "ground_state": {"method": "r²SCAN", "program": "dft", "energy_above_hull_meV_per_atom": 56, "magnetic_order": "none"}, "notes_on_the_results": {"notes": ["The plasma frequency is 7.54 eV along b, 7.26 along c and 7.04 along a, with a root mean square of 7.28. On their own k-mesh, these sums have 0.28 states per eV and atom at the Fermi level.", "The resistivity times λ is 10.4 × 10⁻¹⁶ Ω m² along b, 10.9 along c and 11.7 along a, with a harmonic mean of 11.0."]}, "run_times": {"this_property": ["r²SCAN single point with band energies, 8 runs (9 atoms, 288 k-points): from 9 s (bands at 102 k-points) to 35 s (bands at 736 k-points) on 16 vCPUs (Intel Xeon), summing to 2.6 min.", "BoltzTraP2, band interpolation and Boltzmann transport, 4 runs (9 atoms, 5 bands): from 9 s (218 irreducible k-points) to 20 s (1,472 irreducible k-points) on 4 vCPUs (AMD EPYC), summing to 55 s.", "Together these used 45 vCPU-minutes."]}}